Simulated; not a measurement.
{"formula": "WRuB", "space_group": "C2/m", "property": "orbital make-up of the electronic states", "method": {"name": "r²SCAN, with Löwdin's projections of the states", "program": "our DFT code", "known_error": "In our tests on 61 crystals, our DFT code and VASP agreed within 0.05 eV on a centre and 1 point on a share nine times in ten, but another choice of orbitals often changes a share by 10 to 60% of itself, and typically moves a centre by 0.1 eV, or by 0.3 for an early metal's d and 0.7 for a metal's p."}, "notes": ["Our DFT code projects the states on free atoms' orbitals, made orthogonal by Löwdin's method, and our own script averages over energy, so counts and shares are approximate.", "A shell's centre is the mean energy of the middle 80% of its filled states, over all its element's atoms, and its marks are the means around their 10% and 90% points. Its count includes its share of the bonds, so a formally empty shell has one too.", "Energies are from the Fermi level, and states are counted down to −12 eV, or −17 for W 5d and B 2p. A shell may have gaps between its marks, so its centre is a mean and needn't be a level. Weight in a distant band can pull a mark far out, and the centre too.", "Densities of states are of both spins, and are converged to about 5%, except beside narrow peaks and in dips. Those at the Fermi level are averaged over about 0.1 eV, so beside a steep edge they take in its tail.", "The rest of the states lies in shells that aren't named, such as most elements' outer s, or in no orbital, as between the atoms. Most metals' empty p shells aren't projected on, so their neighbours' counts and shares take in part of that weight.", "These states are calculated without spin–orbit coupling, which would split W 5d."], "values": {"filled_shells": {"W 5d": {"electrons_per_atom": 4.8, "centre_eV": -3.6, "lower_mark_eV": -7.0, "upper_mark_eV": -0.8}, "Ru 4d": {"electrons_per_atom": 7.1, "centre_eV": -3.51, "lower_mark_eV": -6.2, "upper_mark_eV": -1.0}, "B 2p": {"electrons_per_atom": 2.5, "centre_eV": -6.01, "lower_mark_eV": -10.2, "upper_mark_eV": -2.3}}, "states_at_the_fermi_level_per_eV_per_atom": 0.48, "mean_states_per_eV_per_atom_in_ranges_from_the_fermi_level": {"−1.5 to 0 eV": 0.48, "−0.3 to 0 eV": 0.49, "0 to 0.3 eV": 0.49, "0 to 1.5 eV": 0.61}, "shares_at_the_fermi_level_percent": {"W 5d": 45, "Ru 4d": 43, "B 2p": 7, "the rest": 5}, "states_at_the_fermi_level_per_eV_per_atom_of_its_element": {"W 5d": 0.65, "Ru 4d": 0.63, "B 2p": 0.1}}, "structure": {"cell": {"a": 10.699, "b": 2.907, "c": 4.547, "beta": 101.23}, "sites": [["W", "4i", 0.1452, 0, 0.3232], ["Ru", "4i", 0.424, 0, 0.2186], ["B", "4i", 0.2328, 0, 0.8848]], "relaxed_in": "r²SCAN", "starting_structure": "a calculated one from the Alexandria database"}, "ground_state": {"method": "r²SCAN", "program": "our DFT code", "energy_above_hull_meV_per_atom": 32, "magnetic_order": "none"}, "notes_on_the_results": {"notes": ["Within 1.5 eV of the Fermi level the density of states, per eV and atom and averaged over about 0.1 eV, is highest (0.75) at +1.30 eV. Within 1.5 eV of the Fermi level it is lowest (0.40) at −0.95 eV."]}, "run_times": {"this_property": ["Our DFT code, r²SCAN single point with density of states (6 atoms, 1,352 k-points, 7,935-point k-mesh for the density of states): 47 s on 16 vCPUs (Intel Xeon)."]}}